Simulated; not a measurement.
{"series": "Knocking atoms off amorphous HfO₂ with 6.7 OH per nm², then modified (OH replaced by Cl: 6 in the cell, or 5.0 per nm²), along the normal", "what_changes": "the kicked atoms", "about": "These values are gathered from the members' own records, and the series may have further members that aren't given here. A pair of members is compared in the methods that have both. The methods disagree on it if two put it in opposite orders, each by more than any stated margin, and it's otherwise too close to tell if one is within that margin. Signs are counted likewise. A percentage is null where the mean size is within the margin. Agreement between methods doesn't show that they're right.", "quantities": [{"quantity": "the least kick that takes it off, in eV", "methods_and_checks": ["Molecular dynamics in r²SCAN in VASP, on few k-points, with each threshold found to within 3%. Where surfaces are compared, each has one site, chosen for its few bonds to the host, and beside a foreign atom if any is. It needn't be the easiest site. A group's atoms all get the same velocity, and the threshold for a recoil of just one of them could be quite different. A sample was searched again in other functionals. Three thresholds in r²SCAN were checked against electron-beam damage. A threshold's largest part is the energy to free an atom, which was checked by 24 elements' cohesive energies, without zero-point or spin–orbit terms. In r²SCAN those are a mean of 0.36 eV (6%) off, and the differences between elements 0.51 eV (25%), of which 94% have the right sign. The three thresholds meet the marks that were set beforehand, and those differences miss theirs, of 20%. Neither check has a surface of this sort, so it's unchecked."], "members": [{"member": "Cl from atom 92, with 3 bonds to Hf", "note": "Its own record lists doubts.", "r²SCAN": 7.42}, {"member": "Hf from atom 80, with 7 bonds to Cl and O", "note": "The search was stopped unfinished, for want of computing time. A kick of 20.7 eV took the Hf off, as HfCl₃(OH). One of 19.29 eV didn't. Its own record lists doubts."}, {"member": "HfCl from atom 63, with 5 bonds to Cl and O", "note": "HfClO(OH) leaves. Its own record lists doubts.", "r²SCAN": 12.6}, {"member": "HfCl from atom 80, with 7 bonds to Cl, Hf and O", "note": "HfCl₃(OH) leaves. Its own record lists doubts.", "r²SCAN": 12.7}, {"member": "HfCl₃ from atom 63, with 6 bonds to Hf and O", "r²SCAN": 17.2}, {"member": "HfCl₃ from atom 80, with 8 bonds to Hf and O", "note": "HfCl₃(OH) leaves. Its own record lists doubts.", "r²SCAN": 17.5}]}, {"quantity": "the frozen removal energy, in eV", "methods_and_checks": ["In VASP, on few k-points. The energy to take the kicked atoms far away with every atom frozen, theirs and the slab's, as single points on the r²SCAN structure. The slab and the free atoms are each neutral, and each the lowest that a few starting spins led to. The other methods start from r²SCAN's electronic states, and only rVV10 has long-range dispersion. Nothing relaxes, so it's more than a desorption energy. It can't be measured."], "members": [{"member": "Cl from atom 92, with 3 bonds to Hf", "note": "Its own record lists doubts.", "r²SCAN": 5.64, "r²SCAN+rVV10": 5.8, "PBEsol": 5.76, "RPBE": 4.98, "HSE06": 5.5}, {"member": "Hf from atom 80, with 7 bonds to Cl and O", "note": "Its own record lists doubts.", "r²SCAN": 23.55, "r²SCAN+rVV10": 23.87, "PBEsol": 23.49, "RPBE": 21.07, "HSE06": 23.84}, {"member": "HfCl from atom 63, with 5 bonds to Cl and O", "note": "Its own record lists doubts.", "r²SCAN": 18.92, "r²SCAN+rVV10": 19.23, "PBEsol": 18.92, "RPBE": 16.99, "HSE06": 18.75}, {"member": "HfCl from atom 80, with 7 bonds to Cl, Hf and O", "note": "Its own record lists doubts.", "r²SCAN": 20.57, "r²SCAN+rVV10": 21.04, "PBEsol": 20.43, "RPBE": 17.79, "HSE06": 20.71}, {"member": "HfCl₃ from atom 63, with 6 bonds to Hf and O", "r²SCAN": 16.4, "r²SCAN+rVV10": 16.95, "PBEsol": 16.17, "RPBE": 13.79, "HSE06": 16.14}, {"member": "HfCl₃ from atom 80, with 8 bonds to Hf and O", "note": "Its own record lists doubts.", "r²SCAN": 18.52, "r²SCAN+rVV10": 19.25, "PBEsol": 17.89, "RPBE": 14.96, "HSE06": 18.46}], "agreement": {"margin": 0.1, "all methods": {"on_each_member's_sign": {"agree": 6, "disagree": 0}, "on_each_pair's_order": {"agree": 14, "disagree": 0, "too_close_to_tell": 1}}, "r²SCAN+rVV10 against r²SCAN": {"on_each_member's_sign": {"agree": 6, "disagree": 0}, "on_each_pair's_order": {"agree": 14, "disagree": 0, "too_close_to_tell": 1}, "mean_difference": 0.423, "mean_absolute_difference_as_percent_of_the_mean_size": 2.5, "mean_absolute_difference_in_changes_between_members_as_percent_of_their_mean_size": 3.6}, "PBEsol against r²SCAN": {"on_each_member's_sign": {"agree": 6, "disagree": 0}, "on_each_pair's_order": {"agree": 15, "disagree": 0}, "mean_difference": -0.157, "mean_absolute_difference_as_percent_of_the_mean_size": 1.1, "mean_absolute_difference_in_changes_between_members_as_percent_of_their_mean_size": 4.4}, "RPBE against r²SCAN": {"on_each_member's_sign": {"agree": 6, "disagree": 0}, "on_each_pair's_order": {"agree": 15, "disagree": 0}, "mean_difference": -2.34, "mean_absolute_difference_as_percent_of_the_mean_size": 13.5, "mean_absolute_difference_in_changes_between_members_as_percent_of_their_mean_size": 16.8}, "HSE06 against r²SCAN": {"on_each_member's_sign": {"agree": 6, "disagree": 0}, "on_each_pair's_order": {"agree": 15, "disagree": 0}, "mean_difference": -0.0333, "mean_absolute_difference_as_percent_of_the_mean_size": 1.0, "mean_absolute_difference_in_changes_between_members_as_percent_of_their_mean_size": 3.7}}}]}